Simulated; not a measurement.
{"series": "AlN with 12 Mg on cation sites and 12 Zr on cation sites, in a cell of 48 formula units, stress-free", "what_changes": "the dopants' arrangement", "about": "These values are gathered from the members' own records, and the series may have further members that aren't given here. A pair of members is compared in the methods that have both. The methods disagree on it if two put it in opposite orders, each by more than any stated margin, and it's otherwise too close to tell if one is within that margin. Signs are counted likewise. A percentage is null where the mean size is within the margin. Agreement between methods doesn't show that they're right.", "quantities": [{"quantity": "the rock salt phase's energy over the wurtzite phase's, in meV per formula unit"}, {"quantity": "the wurtzite phase's gap, in eV", "methods_and_checks": ["DFT, from structures that the learned potential PET-MAD proposed. Each semilocal functional has its own relaxations, and any other method is a single point on those of r²SCAN+rVV10. The gap counts a defect's level. The nearest checks against measurements follow. The HSE06 gap, against AlScN, AlBN, AlYN and ZnMgO films: 12% off on 13 values (mark 10%); the changes are 39% off; 7 of 8 go the right way. This missed our marks."], "members": [{"member": "in quasi-random arrangement 1", "r²SCAN+rVV10": 2.13, "r²SCAN": 2.15, "PBEsol": 1.77, "HSE06": 2.87}, {"member": "in quasi-random arrangement 2", "r²SCAN+rVV10": 1.94, "r²SCAN": 1.97, "PBEsol": 1.58, "HSE06": 2.69}, {"member": "in quasi-random arrangement 3", "r²SCAN+rVV10": 2.14, "r²SCAN": 2.18, "PBEsol": 1.75, "HSE06": 2.9}, {"member": "in quasi-random arrangement 4", "r²SCAN+rVV10": 1.86, "r²SCAN": 1.91, "PBEsol": 1.49, "HSE06": 2.63}, {"member": "filling adjacent basal planes in turn", "r²SCAN+rVV10": 2.13, "r²SCAN": 2.16, "PBEsol": 1.82, "HSE06": 2.86}, {"member": "confined to every second basal plane", "r²SCAN+rVV10": 1.47, "r²SCAN": 1.48, "PBEsol": 1.21, "HSE06": 2.18}, {"member": "filling whole columns along c", "r²SCAN+rVV10": 2.86, "r²SCAN": 2.88, "PBEsol": 2.45, "HSE06": 3.67}], "agreement": {"margin": 0.03, "all methods": {"on_each_member's_sign": {"agree": 7, "disagree": 0}, "on_each_pair's_order": {"agree": 18, "disagree": 1, "too_close_to_tell": 2}}, "r²SCAN against r²SCAN+rVV10": {"on_each_member's_sign": {"agree": 7, "disagree": 0}, "on_each_pair's_order": {"agree": 18, "disagree": 0, "too_close_to_tell": 3}, "mean_difference": 0.0286, "mean_absolute_difference_as_percent_of_the_mean_size": 1.4, "mean_absolute_difference_in_changes_between_members_as_percent_of_their_mean_size": 3.5}, "PBEsol against r²SCAN+rVV10": {"on_each_member's_sign": {"agree": 7, "disagree": 0}, "on_each_pair's_order": {"agree": 18, "disagree": 0, "too_close_to_tell": 3}, "mean_difference": -0.351, "mean_absolute_difference_as_percent_of_the_mean_size": 16.9, "mean_absolute_difference_in_changes_between_members_as_percent_of_their_mean_size": 12.6}, "HSE06 against r²SCAN+rVV10": {"on_each_member's_sign": {"agree": 7, "disagree": 0}, "on_each_pair's_order": {"agree": 18, "disagree": 0, "too_close_to_tell": 3}, "mean_difference": 0.753, "mean_absolute_difference_as_percent_of_the_mean_size": 36.3, "mean_absolute_difference_in_changes_between_members_as_percent_of_their_mean_size": 8.1}}}, {"quantity": "the barrier to uniform reversal by the layered hexagonal structure, in meV per formula unit"}, {"quantity": "the barrier on the lowest free path found, in meV per formula unit"}, {"quantity": "the polarisation that reverses by the layered hexagonal structure, in μC/cm²", "methods_and_checks": ["DFT, from structures that the learned potential PET-MAD proposed. Each semilocal functional has its own relaxations, and any other method is a single point on those of r²SCAN+rVV10. The nearest checks against measurements follow, for r²SCAN+rVV10. The polarisation, against the remanent one of AlScN, AlBN, AlYN, AlGdN, GaScN and ZnMgO films: 7% off on 15 values (mark 10%); the changes are 37% off; 6 of 6 go the right way. This met our marks."], "members": [{"member": "in quasi-random arrangement 1", "r²SCAN+rVV10": 99.2, "r²SCAN": 100.4, "PBEsol": 95.3}, {"member": "in quasi-random arrangement 2", "r²SCAN+rVV10": 93.6, "r²SCAN": 95.7, "PBEsol": 87.6}, {"member": "in quasi-random arrangement 3", "r²SCAN+rVV10": 95.4, "r²SCAN": 97.0, "PBEsol": 90.2}, {"member": "in quasi-random arrangement 4", "r²SCAN+rVV10": 101.8, "r²SCAN": 103.1, "PBEsol": 98.3}, {"member": "filling adjacent basal planes in turn", "r²SCAN+rVV10": 117.1, "r²SCAN": 116.9, "PBEsol": 116.1}, {"member": "confined to every second basal plane", "r²SCAN+rVV10": 111.2, "r²SCAN": 111.6, "PBEsol": 109.6}, {"member": "filling whole columns along c", "r²SCAN+rVV10": 92.9, "r²SCAN": 93.7, "PBEsol": 89.6}], "agreement": {"margin": 0.3, "all methods": {"on_each_member's_sign": {"agree": 7, "disagree": 0}, "on_each_pair's_order": {"agree": 19, "disagree": 2}}, "r²SCAN against r²SCAN+rVV10": {"on_each_member's_sign": {"agree": 7, "disagree": 0}, "on_each_pair's_order": {"agree": 21, "disagree": 0}, "mean_difference": 1.03, "mean_absolute_difference_as_percent_of_the_mean_size": 1.1, "mean_absolute_difference_in_changes_between_members_as_percent_of_their_mean_size": 8.6}, "PBEsol against r²SCAN+rVV10": {"on_each_member's_sign": {"agree": 7, "disagree": 0}, "on_each_pair's_order": {"agree": 20, "disagree": 1}, "mean_difference": -3.5, "mean_absolute_difference_as_percent_of_the_mean_size": 3.4, "mean_absolute_difference_in_changes_between_members_as_percent_of_their_mean_size": 20.0}}}]}